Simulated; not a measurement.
{"formula": "Ba2Ag", "space_group": "I4/mmm", "property": "one free layer's structure and bands, and the energy to peel it off the crystal", "method": {"name": "r²SCAN+rVV10", "program": "dft", "known_error": "Layers with moments or a Hubbard U are all but untested against measurement, and in our tests of r²SCAN+rVV10 on others its exfoliation energies lay within the wide scatter of measurements for three crystals and 35% under the one measurement for a fourth, and of gapless layers only graphene has been compared, whose work function it put 0.3 eV too low."}, "notes": ["The layer's values leave out spin–orbit coupling.", "r²SCAN can give a metal moments that the real one lacks, so the layer's may be false, and so may the bands that it has with them.", "The layer was relaxed with about 14 Å of vacuum between its images, keeping its symmetry, and wasn't tested for distortions or unstable vibrations. Its cell is converged to about 0.3% by its stress, with any steps made between relaxations in fixed cells.", "The space group and the ground state are the bulk crystal's, as are the sizes of the errors in the later notes, though their warnings about the method hold for the layer too."], "caution": "Some of these results are doubtful; see the notes after them.", "structure": {"free_layer": {"layer_group_in_its_standard_setting": "p4/mmm", "cell": {"a": 4.053, "b": 4.053, "gamma": 90.0}, "columns": ["element", "x", "y", "height_Å"], "atoms": [["Ba", 0.0, 0.0, -1.93], ["Ba", 0.0, 0.0, 1.93], ["Ag", 0.5, 0.5, 0.0]], "relaxed_in": "r²SCAN+rVV10"}, "bulk_crystal": {"cell": {"a": 4.096, "c": 15.205}, "sites": [["Ba", "4e", 0, 0, 0.3731], ["Ag", "2a", 0, 0, 0]], "relaxed_in": "r²SCAN+rVV10", "starting_structure": "a calculated one from the Alexandria database"}}, "values": {"exfoliation_energy_meV_per_Å2": 50.2, "exfoliation_energy_meV_per_atom": 281, "layer_band_gap_eV": 0.0, "layer_states_at_fermi_level_per_eV_per_atom": 0.97, "layer_work_function_eV": 2.92, "layer_magnetic_order": "ferromagnetic", "layer_net_moment_μB_per_formula_unit": 1.05, "layer_thickness_between_outermost_nuclei_Å": 3.86, "layer_strain_when_freed_percent": -1.1, "layer_spacing_in_the_crystal_Å": 7.6, "shortest_contact_between_layers_Å": 4.73}, "ground_state": {"method": "r²SCAN+rVV10", "program": "dft", "energy_above_hull_meV_per_atom": 0, "magnetic_order": "none"}, "notes_on_the_results": {"notes": ["Those differ slightly, which adds to the error of any difference between the runs, and can by itself fail a check.", "Unlike the crystal, the free layer has moments, from a start with parallel spins, which alone was tried.", "The shortest contact between the crystal's layers is Ba–Ba, which may be partly a chemical bond, unlike those in the van der Waals crystals of our tests.", "The remaining notes are on the crystal's structure and ground state.", "An estimate puts this formula's other structure higher. It rests on a stored DFT result in the DFT code's r²SCAN, shifted by a fit to the scale of the DFT code's r²SCAN+rVV10. Only the shift depends on a structure that a learned potential relaxed.", "No moments are counted, by the atomic spheres and the net moment, but the run that gives the ground state's energy is spin-polarised, which the real crystal may not be. Its spin density's absolute value adds up to 0.18 μB per atom. Other results here may be for a state without spin."]}, "run_times": {"this_property": ["r²SCAN+rVV10 single point, 2 runs (6 atoms, 980 k-points): 9 to 23 s each on 16 vCPUs (AMD EPYC).", "r²SCAN+rVV10 single point, 4 runs (3 atoms, 196 k-points, cell with vacuum): from 32 s to 2.3 min (spin-polarised) on 4 vCPUs, summing to 4.3 min.", "r²SCAN+rVV10 relaxation in a fixed cell, 3 runs (3 atoms, 196 k-points, spin-polarised, cell with vacuum, 3 steps): 28 to 30 s each on 16 vCPUs (AMD EPYC), summing to 86 s.", "r²SCAN+rVV10 single point with band energies (3 atoms, 196 k-points, bands at 103 k-points, spin-polarised, cell with vacuum): 20 s on 16 vCPUs (AMD EPYC).", "Together these used 54 vCPU-minutes."]}}